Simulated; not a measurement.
{"reaction": "[Hf(C₃H₂O₄)(H₂O)₆]²⁺ ⇌ [Hf(C₃H₂O₄)(OH)(H₂O)₅]⁺ + H⁺", "what": "Loss of a proton from Hf(IV) with 1 × malonate, at a net charge of +2", "ligand": {"name": "malonate", "as_a_neutral_molecule": "C₃H₄O₄", "SMILES_without_its_movable_protons,_and_with_its_donors_numbered": "[O-:1]C(=[O:2])CC([O-:3])=[O:4]"}, "about": "An equilibrium in water at 25 °C and infinite dilution, of the sort that decides what wet etches, cleans and polishes dissolve and keep in solution. A complex here has one central atom, and is given in its lowest form found, with whatever number of bound waters that has. Ions and ligands are crossed to fill series, so many of these species would really precipitate, polymerise or react further, or form too slowly to be seen, and none of that is considered.", "series": ["Loss of a proton from M(IV) with 1 × malonate, at a net charge of +2", "Loss of a proton from Hf(IV) with 1 × L, at a net charge of +2", "Loss of a proton from Hf(IV) with n × malonate, at a net charge of +2", "Loss of a proton from Hf(IV) with 1 × malonate, at a net charge of q"], "method": {"solvent": "There are two models of the water, both inside a continuum. The fuller one gives each solute 12 explicit outer waters, beyond any that are bound to its centre. The other has no outer waters. The continuum has no hydrogen bonds, and hydrates small or highly charged ions too weakly, so without outer waters a reaction that neutralises charge is often too favourable by many powers of ten.", "structures": "The learned potential OrbMol-v2, with a cheap continuum and corrections from DFT, searched the number of bound waters, the donors, the protons' places, the shape and the conformation. The lowest forms were then relaxed in B3LYP-D4 by PySCF, in C-PCM water with SMD's radii, with def2-SVP on H to F, def2-TZVP on heavier atoms (less the main groups' f functions), and diffuse functions on N, chalcogens and halogens. They were ranked by their free energy in ωB97M-V, the main method, less 8 kJ/mol for each bound water, which is our estimate of its gain from outer waters. The lowest was given outer waters, as were any close second and any likely form with one or two more bound waters, which may last only among outer ones. The lowest of those was then taken, by that method and the potential's vibrations, or by DFT's own where those were in doubt. It's used in every method. The model with no outer waters uses the form from which that cluster was begun, which needn't be its own lowest. Except under its clusters, a species is described below as it is with no outer waters.", "outer_waters": "The learned potential searched about 250 arrangements of the outer waters on that form, and B3LYP-D4 relaxed the whole of the likeliest cluster in which the solute keeps its protons and ligands. Its vibrations are from one-sided differences of DFT's forces, less the potential's estimate of their anharmonic error. A solute X has the chemical potential of X(H₂O)₁₂, less that of (H₂O)₁₂ at a twelfth of the liquid's concentration. One minimum so stands for the liquid's many arrangements. Bound waters may come off as it relaxes, which leaves more than 12 outer ones, and those further ones are subtracted at water's own chemical potential. The solute's conformation isn't searched again among the waters, so it may keep an inner hydrogen bond that they would really open. A free ligand, or an ion with only water's ligands, usually has the mean of two or three independent searches. Any CCSD(T) value with outer waters is ωB97M-V's, plus what CCSD(T) changes in the reaction without them, in which each proton is for this counted as H₃O⁺ less H₂O. There is none if a species has another form among the waters.", "free_energies": "All methods share the terms for nuclear motion: a rigid rotor with B3LYP-D4's unscaled harmonic vibrations, from differences of its forces, with Grimme's free-rotor entropy for modes under about 100 cm⁻¹. Small imaginary wavenumbers, which waters' nearly free turns often give, count as real. The terms include the spin's multiplicity and the symmetry number, which for a complex and its clusters is that of its donors on the nearest ideal polyhedron, halved if it's chiral and its ligand isn't. A linear complex has the whole molecule's, if that is larger. Other forms, conformers and orbital degeneracy aren't counted. Solutes are at 1 mol/L, and water is the pure liquid.", "stand_ins": "So it searched again, with a closed-shell element standing in for the centre, for the outer waters of [Hf(C₃H₂O₄)(H₂O)₆]²⁺, and for the outer waters of [Hf(C₃H₂O₄)(OH)(H₂O)₅]⁺. DFT relaxed both results with the real element, and the second was taken if it was clearly lower or a new form.", "energies": "Final energies are single points by PySCF, in the def2-TZVPD basis with density fitting, in SMD's continuum of water at 25 °C, with SMD18's radii for Br and I and at least 2 Å for each metal. Elements past Kr have def2's scalar-relativistic core potentials, and there is no other relativity, no spin–orbit coupling and no counterpoise correction. The second continuum is C-PCM, with 1.2 times the van der Waals radii (1.32 Å for H, and at least 2.4 Å for metals) and no surface tensions. The values in a vacuum are on the same structures. There most ions with two or more negative charges don't bind their last electrons, which only the basis holds in.", "water": "With outer waters, a water molecule's chemical potential is the step from (H₂O)₁₂ to (H₂O)₁₃, by the means of about 16 searches of each. Without them, it's that of one molecule in the continuum, at 55.34 mol/L.", "protons": "With outer waters, the proton's chemical potential is calculated, as the step from (H₂O)₁₂ to H⁺(H₂O)₁₂. Without them it isn't calculated: its hydration free energy is −1112.5 kJ/mol, which Tissandier and colleagues derived from measurements (as given by Kelly, Cramer and Truhlar, J. Phys. Chem. B 111, 408).", "properties": "Charges, spins and Wiberg's bond orders are of ωB97M-V's orbitals in SMD, in intrinsic atomic orbitals that are built on the free atoms' Hartree–Fock orbitals. The frontier levels are that calculation's too, where the lowest empty one is often a diffuse state, and the dipole is about the centre of mass.", "tests": "Of 464 species that were searched again with twice the starts, 13 came out over 14 kJ/mol lower with outer waters, which is 2.5 powers of ten in a constant, and 13 as much higher. The largest fall was 25 kJ/mol. Of 925 searches of outer waters on ions that had several, 1 ended over 25 kJ/mol above their middle one, or the lower of two. Such a stray is left out, but wouldn't be noticed in a complex with a ligand, which nearly always has only one. In 189 reactions with no outer waters, ωB97M-V/def2-QZVPPD was 2.9 kJ/mol from the main method on average (4.2% of their free energies' mean size). In 189 reactions with no outer waters, ωB97M-V by Psi4 was 0.9 kJ/mol from the main method on average (1.3% of their free energies' mean size).", "runs": "The runs below include those on rival forms, whose warnings needn't apply to the forms that are used."}, "results": [{"model": "with 12 outer waters", "equation": "[Hf(C₃H₂O₄)(H₂O)₆]²⁺ ⇌ [Hf(C₃H₂O₄)(OH)(H₂O)₅]⁺ + H⁺", "known_error": "Against 183 pKa values of complexes and oxoacids that were measured, or follow from measured constants, ωB97M-V's values with 12 outer waters were 1.6 powers of ten off on average (26% of their mean size), with a mean error of −0.3. The other methods' average misses were: PBE0-D3(BJ) 2.2, r²SCAN-D4 2.6, CCSD(T) 2.1 (on 81). Between like-charged cases that differ only in the ion or the ligand, the 1548 changes were off by 55% of their measured mean size, and 90% of the 1221 of a power of ten or more had the right sign. Within one oxidation state, the 563 changes were off by 80% of their measured mean size, and 85% of the 362 of a power of ten or more had the right sign. The check of ωB97M-V, whose marks were 2 powers of ten, 50% and 85%, was missed. For the 27 with this case's charges, the mean error was −0.4, with a standard deviation of 1.6. Too few have this ion or this ligand to give an error for those.", "scatter": "Independent searches of one solute's outer waters scatter by about 6 kJ/mol, which here is a standard deviation of about 1.4 in the value.", "pKa": {"ωB97M-V": 3.1, "PBE0-D3(BJ)": 2.8, "r²SCAN-D4": 1.4}, "agreement": "The 3 methods agree in sign, and span 1.7, or 55% of ωB97M-V's value. They share the structures and the model of the water, whose errors aren't in that spread."}, {"model": "with no outer waters", "equation": "[Hf(C₃H₂O₄)(H₂O)₆]²⁺ ⇌ [Hf(C₃H₂O₄)(OH)(H₂O)₅]⁺ + H⁺", "known_error": "Against 184 pKa values of complexes and oxoacids that were measured, or follow from measured constants, ωB97M-V's values with no outer waters were 3.7 powers of ten off on average (61% of their mean size), with a mean error of −1.6. The other methods' average misses were: PBE0-D3(BJ) 3.7, r²SCAN-D4 3.6, LC-ωPBE-D3(BJ) 3.8, CCSD(T) 4.3 (on 98). Between like-charged cases that differ only in the ion or the ligand, the 1583 changes were off by 91% of their measured mean size, and 87% of the 1256 of a power of ten or more had the right sign. Within one oxidation state, the 564 changes were off by 118% of their measured mean size, and 85% of the 363 of a power of ten or more had the right sign. The check of ωB97M-V, whose marks were 2 powers of ten, 50% and 85%, was missed. For the 27 with this case's charges, the mean error was −3.1, with a standard deviation of 2.6. Too few have this ion or this ligand to give an error for those.", "pKa": {"ωB97M-V": -1.7, "PBE0-D3(BJ)": 0.9, "r²SCAN-D4": -0.3, "LC-ωPBE-D3(BJ)": 1.2}, "agreement": "The 4 methods differ in sign, and span 2.9, or 171% of ωB97M-V's value. They share the structures and the model of the water, whose errors aren't in that spread.", "in_another_continuum": {"ωB97M-V in C-PCM": -8.8}}], "free_energy's_parts_kJ_per_mol": {"ωB97M-V energy in a vacuum": 497.6, "ωB97M-V SMD solvation": 655.9, "the protons' cited hydration": -1112.5, "B3LYP-D4 nuclear motion, with spin and symmetry": -50.9, "total with no outer waters": -9.8, "ωB97M-V change to the model with outer waters": 27.3, "total with 12 outer waters": 17.5}, "species": [{"species": "[Hf(C₃H₂O₄)(H₂O)₆]²⁺", "spin": "singlet", "coordination_number": 8, "shape": "square antiprismatic", "bonds_to_the_centre": [{"donor": "carboxyl O of C₃H₂O₄", "B3LYP-D4_lengths_Å": [2.076, 2.092], "ωB97M-V_bond_orders": [0.62, 0.6]}, {"donor": "H₂O", "B3LYP-D4_lengths_Å": [2.239, 2.267, 2.268, 2.282, 2.286, 2.303], "ωB97M-V_bond_orders": [0.41, 0.38, 0.38, 0.36, 0.36, 0.34]}], "ωB97M-V_charges_e": {"Hf": 1.82, "C₃H₂O₄": -1.18, "H₂O, on average": 0.23}, "most_positive_proton": {"on": "O", "ωB97M-V_charge_e": 0.451, "B3LYP-D4_bond_length_Å": 0.973}, "ωB97M-V_levels_eV": {"highest filled": -10.309, "lowest empty": 0.32}, "ωB97M-V_dipole_D": 28.84, "ωB97M-V_SMD_solvation_energy_kJ_per_mol": -1144.8, "B3LYP-D4_zero_point_energy_kJ_per_mol": 536.0, "symmetry_number": 1, "searched": {"relaxations by the learned potential": 440, "constitutions ranked by DFT": 64, "forms that DFT began to relax": 12}, "other_forms": [{"form": "[Hf(C₃H₃O₄)(OH)(H₂O)₅]²⁺", "spin": "singlet", "shape": "dodecahedral", "donors": {"carboxyl O of C₃H₃O₄": 2, "H₂O": 5, "OH": 1}, "the_ligands'_movable_protons_are_on": {"carboxyl O": 1}, "free_energy_above_it_with_no_outer_waters_kJ_per_mol": {"ωB97M-V": 9.5, "PBE0-D3(BJ)": 10.5, "r²SCAN-D4": 7.8, "LC-ωPBE-D3(BJ)": 11.8}}, {"form": "[Hf(C₃H₃O₄)(OH)(H₂O)₄]²⁺", "spin": "singlet", "shape": "pentagonal bipyramidal", "donors": {"carboxyl O of C₃H₃O₄": 2, "H₂O": 4, "OH": 1}, "the_ligands'_movable_protons_are_on": {"carboxyl O": 1}, "free_energy_above_it_with_no_outer_waters_kJ_per_mol": {"ωB97M-V": 8.5, "PBE0-D3(BJ)": 2.9, "r²SCAN-D4": 8.4, "LC-ωPBE-D3(BJ)": 3.9}}], "B3LYP-D4_harmonic_wavenumbers_cm⁻¹": "9 37 69 72 91 96 112 139 140 150 166 171 178 192 200 208 226 232 236 246 258 262 277 288 298 312 321 333 337 354 378 378 383 408 422 431 443 452 545 616 630 634 646 650 671 692 720 796 965 970 988 1171 1290 1308 1372 1384 1545 1569 1573 1594 1605 1614 1658 1688 3045 3162 3725 3727 3729 3729 3732 3734 3800 3802 3804 3806 3809 3811", "B3LYP-D4_atoms_Å": "Hf 0.000 0.000 0.000; O -1.846 0.974 0.137; C -2.420 2.025 -0.376; O -3.623 2.241 -0.245; C -1.531 3.016 -1.108; C -0.435 2.436 -1.984; O 0.158 1.351 -1.569; O -0.105 2.998 -3.026; H -2.145 3.712 -1.691; H -1.016 3.602 -0.325; O -0.856 -0.534 2.047; O 0.503 1.795 1.291; O 2.241 0.331 0.109; O -1.519 -1.534 -0.592; O 0.759 -1.150 -1.824; O 1.006 -1.936 0.736; H -1.442 0.128 2.452; H -0.263 -0.852 2.749; H -0.244 2.245 1.718; H 1.198 1.711 1.967; H 2.825 -0.313 -0.329; H 2.579 1.211 -0.129; H -1.256 -2.426 -0.876; H -2.320 -1.625 -0.049; H 1.126 -0.596 -2.533; H 1.381 -1.883 -1.677; H 1.729 -1.885 1.384; H 0.426 -2.660 1.028", "forms_compared_with_outer_waters": {"about": "Each is from its own search, and as DFT left it. Their free energies are by ωB97M-V and the learned potential's vibrations, and are unsure by about 10 kJ/mol. ", "forms": [{"form": "[Hf(C₃H₂O₄)(H₂O)₆]²⁺", "spin": "singlet", "shape": "square antiprismatic", "donors": {"carboxyl O of C₃H₂O₄": 2, "H₂O": 6}, "free_energy_kJ_per_mol": 0}, {"form": "[Hf(C₃H₃O₄)(OH)(H₂O)₅]²⁺", "spin": "singlet", "shape": "dodecahedral", "donors": {"carboxyl O of C₃H₃O₄": 2, "H₂O": 5, "OH": 1}, "the_ligands'_movable_protons_are_on": {"carboxyl O": 1}, "free_energy_kJ_per_mol": 26}]}, "its_clusters_with_outer_waters": [{"hydrogen_bonds_given_to_the_outer_waters": 11, "hydrogen_bonds_taken_from_them": 3, "ωB97M-V_charge_on_them_e": 0.73, "B3LYP-D4_bonds_to_the_centre_Å": {"carboxyl O of C₃H₂O₄": [2.125, 2.147], "H₂O": [2.217, 2.225, 2.226, 2.238, 2.273, 2.306]}, "ωB97M-V_chemical_potential_less_that_with_no_outer_waters_kJ_per_mol": -84.1}], "the_first_cluster's_B3LYP-D4_atoms_Å": "Hf 0.000 0.000 0.000; O -1.810 0.982 -0.526; C -2.194 2.101 -1.024; O -3.381 2.462 -0.975; C -1.151 3.016 -1.634; C 0.112 2.368 -2.173; O 0.574 1.318 -1.594; O 0.688 2.899 -3.139; H -1.608 3.652 -2.401; H -0.825 3.684 -0.816; O -1.457 -0.338 1.755; O 0.147 1.847 1.233; O 2.169 0.466 0.497; O -1.401 -1.554 -0.735; O 1.086 -1.236 -1.498; O 0.749 -1.646 1.318; H -2.282 0.186 1.738; H -1.062 -0.271 2.654; H -0.703 2.261 1.558; H 0.763 1.867 2.020; H 2.944 -0.068 0.162; H 2.412 1.394 0.358; H -1.176 -2.520 -0.782; H -2.357 -1.499 -0.446; H 1.849 -0.884 -2.030; H 1.253 -2.208 -1.397; H 1.639 -2.067 1.175; H 0.122 -2.391 1.567; O -0.871 -3.641 1.935; H -0.962 -4.030 1.034; H -0.431 -4.322 2.467; O -3.989 1.060 1.349; H -4.847 1.236 1.764; H -3.983 1.554 0.492; O -0.882 -4.192 -0.732; H -1.371 -4.790 -1.317; H 0.071 -4.250 -0.988; O 3.253 -0.518 -2.902; H 3.246 0.412 -3.268; H 3.436 -1.106 -3.651; O 3.093 -2.893 0.890; H 3.689 -2.230 0.465; H 3.587 -3.291 1.622; O -3.969 -1.434 -0.001; H -4.057 -0.613 0.533; H -4.183 -2.156 0.610; O -2.067 2.994 2.181; H -2.803 2.360 2.043; H -1.993 3.094 3.142; O 3.139 1.977 -3.842; H 3.781 2.572 -3.425; H 2.248 2.320 -3.566; O 1.565 1.898 3.482; H 1.198 1.043 3.807; H 2.518 1.748 3.389; O 1.736 -3.861 -1.229; H 2.328 -3.720 -0.451; H 2.286 -4.234 -1.934; O 4.277 -0.863 -0.445; H 4.075 -0.767 -1.411; H 5.134 -0.439 -0.290; O 0.253 -0.464 3.905; H 0.704 -1.048 3.265; H 0.144 -0.988 4.714"}, {"species": "[Hf(C₃H₂O₄)(OH)(H₂O)₅]⁺", "spin": "singlet", "coordination_number": 8, "shape": "square antiprismatic", "bonds_to_the_centre": [{"donor": "carboxyl O of C₃H₂O₄", "B3LYP-D4_lengths_Å": [2.155, 2.16], "ωB97M-V_bond_orders": [0.5, 0.49]}, {"donor": "OH", "B3LYP-D4_lengths_Å": [2.025], "ωB97M-V_bond_orders": [0.81]}, {"donor": "H₂O", "B3LYP-D4_lengths_Å": [2.255, 2.27, 2.303, 2.334, 2.336], "ωB97M-V_bond_orders": [0.38, 0.37, 0.35, 0.32, 0.33]}], "ωB97M-V_charges_e": {"Hf": 1.76, "C₃H₂O₄": -1.32, "H₂O, on average": 0.21, "OH": -0.47}, "most_positive_proton": {"on": "O", "ωB97M-V_charge_e": 0.444, "B3LYP-D4_bond_length_Å": 0.972}, "ωB97M-V_levels_eV": {"highest filled": -10.09, "lowest empty": 0.451}, "ωB97M-V_dipole_D": 20.77, "ωB97M-V_SMD_solvation_energy_kJ_per_mol": -488.9, "B3LYP-D4_zero_point_energy_kJ_per_mol": 501.5, "symmetry_number": 1, "searched": {"relaxations by the learned potential": 220, "constitutions ranked by DFT": 32, "forms that DFT began to relax": 9}, "other_forms": [{"form": "[Hf(C₃H₂O₄)(OH)(H₂O)₄]⁺", "spin": "singlet", "shape": "pentagonal bipyramidal", "donors": {"carboxyl O of C₃H₂O₄": 2, "H₂O": 4, "OH": 1}, "free_energy_above_it_with_no_outer_waters_kJ_per_mol": {"ωB97M-V": -14.9, "PBE0-D3(BJ)": -22.1, "r²SCAN-D4": -15.1, "LC-ωPBE-D3(BJ)": -21.7}}, {"form": "[Hf(C₃H₂O₄)(OH)(H₂O)₃]⁺", "spin": "singlet", "shape": "octahedral", "donors": {"carboxyl O of C₃H₂O₄": 2, "OH": 1, "H₂O": 3}, "free_energy_above_it_with_no_outer_waters_kJ_per_mol": {"ωB97M-V": -10.1, "PBE0-D3(BJ)": -23.5, "r²SCAN-D4": -9.7, "LC-ωPBE-D3(BJ)": -22.5}}], "B3LYP-D4_harmonic_wavenumbers_cm⁻¹": "47i 44 58 68 93 103 115 134 148 157 164 168 174 178 192 199 208 219 232 240 249 261 278 285 302 308 315 322 341 368 395 410 414 419 447 449 506 550 562 596 605 614 650 660 689 716 803 967 970 986 1169 1297 1327 1385 1410 1543 1547 1556 1564 1578 1630 1656 3050 3161 3732 3733 3736 3736 3739 3813 3814 3816 3818 3819 3841", "B3LYP-D4_atoms_Å": "Hf 0.000 0.000 0.000; O -0.260 -1.092 -1.845; C -0.939 -0.957 -2.937; O -0.952 -1.822 -3.820; C -1.711 0.339 -3.133; C -2.456 0.854 -1.911; O -1.855 0.784 -0.767; O -3.583 1.344 -2.038; H -2.398 0.244 -3.980; H -0.962 1.111 -3.386; O -0.325 -2.171 0.576; O 1.183 0.212 1.629; O 1.018 1.409 -1.435; O 2.001 -1.001 -0.673; O -1.591 -0.137 1.660; O -0.232 2.210 0.714; H 1.868 -0.415 1.899; H -1.136 2.562 0.666; H 0.188 -2.838 0.091; H 1.863 -1.661 -1.373; H -1.284 0.106 2.549; H 1.828 1.106 -1.878; H -0.269 -2.402 1.518; H -2.385 0.395 1.482; H 0.081 2.355 1.622; H 2.604 -1.398 -0.025; H 1.181 2.311 -1.111", "forms_compared_with_outer_waters": {"about": "Each is from its own search, and as DFT left it. Their free energies are by ωB97M-V and the learned potential's vibrations, and are unsure by about 10 kJ/mol. ", "forms": [{"form": "[Hf(C₃H₂O₄)(OH)(H₂O)₅]⁺", "spin": "singlet", "shape": "dodecahedral", "donors": {"carboxyl O of C₃H₂O₄": 2, "H₂O": 5, "OH": 1}, "free_energy_kJ_per_mol": 0}, {"form": "[Hf(C₃H₂O₄)(OH)(H₂O)₄]⁺", "spin": "singlet", "shape": "pentagonal bipyramidal", "donors": {"carboxyl O of C₃H₂O₄": 2, "H₂O": 4, "OH": 1}, "free_energy_kJ_per_mol": 9}]}, "its_clusters_with_outer_waters": [{"hydrogen_bonds_given_to_the_outer_waters": 10, "hydrogen_bonds_taken_from_them": 5, "ωB97M-V_charge_on_them_e": 0.37, "B3LYP-D4_bonds_to_the_centre_Å": {"carboxyl O of C₃H₂O₄": [2.138, 2.173], "OH": [2.111], "H₂O": [2.201, 2.22, 2.253, 2.334, 2.373]}, "ωB97M-V_chemical_potential_less_that_with_no_outer_waters_kJ_per_mol": -63.8}], "the_first_cluster's_B3LYP-D4_atoms_Å": "Hf 0.000 0.000 0.000; O 0.257 -0.946 -1.939; C -0.397 -1.262 -2.987; O 0.113 -1.938 -3.903; C -1.850 -0.822 -3.108; C -2.232 0.381 -2.270; O -1.814 0.412 -1.054; O -2.953 1.277 -2.741; H -2.457 -1.670 -2.742; H -2.108 -0.665 -4.162; O -0.435 -2.131 0.335; O 1.041 0.368 1.799; O 1.211 1.384 -1.244; O 2.137 -1.024 -0.132; O -1.662 -0.139 1.515; O -0.529 2.219 0.491; H 1.994 0.488 1.671; H -1.347 2.587 0.076; H 0.141 -2.825 -0.093; H 2.258 -1.472 -0.993; H -1.492 -0.170 2.493; H 1.869 0.982 -1.875; H -0.706 -2.487 1.228; H -2.447 0.465 1.402; H -0.558 2.435 1.447; H 2.313 -1.721 0.555; H 1.709 2.086 -0.740; O 2.842 3.029 0.108; H 3.491 2.287 0.154; H 2.544 3.164 1.021; O -0.094 2.250 3.257; H 0.479 1.568 2.798; H 0.513 2.885 3.664; O 1.116 -1.622 3.580; H 1.666 -1.369 4.337; H 1.101 -0.838 2.956; O -0.975 -3.183 2.720; H -0.283 -2.695 3.220; H -1.818 -2.883 3.094; O 3.178 0.383 -2.826; H 3.851 0.500 -2.128; H 3.039 -0.587 -2.865; O -3.813 1.451 1.288; H -3.570 2.146 0.632; H -3.986 1.928 2.114; O -2.854 3.116 -0.686; H -2.963 2.559 -1.499; H -3.111 4.019 -0.924; O 1.223 -4.029 -0.620; H 1.715 -3.604 -1.354; H 1.794 -3.897 0.165; O 2.554 -3.001 1.664; H 3.472 -3.139 1.944; H 2.083 -2.632 2.450; O 4.308 0.731 -0.172; H 3.592 0.067 -0.042; H 5.065 0.409 0.339; O -1.336 -0.047 4.213; H -0.575 -0.649 4.309; H -0.929 0.844 4.139; O 2.541 -2.440 -2.673; H 1.728 -2.344 -3.231; H 3.169 -2.973 -3.183"}], "run_times": ["a search by a learned potential (OrbMol-v2, with a cheap continuum), with single points and forces by B3LYP-D4 in C-PCM water in PySCF, 3 runs (30 to 34 atoms): 759 to 952 s each on 16 vCPUs (AMD EPYC, Intel Xeon).", "relaxation of the likeliest forms by B3LYP-D4 in C-PCM water, in PySCF, 3 runs (28 to 31 atoms): 539 to 1,202 s each on 16 vCPUs (AMD EPYC).", "a search by a learned potential (OrbMol-v2, with a cheap continuum), with single points by B3LYP-D4 in C-PCM water in PySCF (3 atoms): 18 s on 8 vCPUs (AMD EPYC).", "relaxation of the likeliest forms by B3LYP-D4 in C-PCM water, in PySCF (3 atoms): 17 s on 4 vCPUs (AMD EPYC).", "vibrations by B3LYP-D4 in C-PCM water, in PySCF (3 atoms): 5 s on 4 vCPUs (AMD EPYC).", "def2-TZVPD single points in PySCF, in four functionals in SMD water, and in ωB97M-V also in C-PCM and a vacuum, 6 runs (3 to 25 atoms): 11 to 1,367 s each on 4 vCPUs (AMD EPYC, Intel Xeon).", "def2-TZVPD single points in PySCF, in four functionals in SMD water, and in ωB97M-V also in C-PCM and a vacuum, 6 runs (27 to 28 atoms): 699 to 1,248 s each on 8 vCPUs (AMD EPYC, Intel Xeon).", "vibrations by B3LYP-D4 in C-PCM water, in PySCF, 6 runs (21 to 28 atoms): 582 to 1,697 s each on 16 vCPUs (AMD EPYC, Intel Xeon).", "a search of outer waters by a learned potential (OrbMol-v2, with a cheap continuum), 4 runs (60 to 64 atoms): 864 to 1,590 s each on 32 vCPUs (AMD EPYC, Intel Xeon).", "relaxation with outer waters by B3LYP-D4 in C-PCM water, in PySCF, 8 runs (60 to 64 atoms): 854 to 2,105 s each on 32 vCPUs (AMD EPYC, Intel Xeon).", "a search of outer waters by a learned potential (OrbMol-v2, with a cheap continuum), with a closed-shell stand-in for the centre, 4 runs (60 to 64 atoms): 2,039 to 2,692 s each on 32 vCPUs (AMD EPYC).", "def2-TZVPD single points in PySCF, in three functionals in SMD water, 4 runs (60 to 64 atoms): 1,177 to 1,542 s each on 32 vCPUs (AMD EPYC, Intel Xeon).", "vibrations with outer waters by B3LYP-D4 in C-PCM water, in PySCF, 8 runs (63 to 64 atoms): 2,510 to 3,823 s each on 32 vCPUs (AMD EPYC, Intel Xeon)."]}